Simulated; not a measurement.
{"formula": "K2AgAs3Se6", "space_group": "P2_1/c", "property": "point defect", "of": {"defect": "Sn on As's site", "site": ["As", "4e", 0.3863, 0.169, 0.5066]}, "method": {"name": "r²SCAN+rVV10 supercell at one k-point, searched from several starting structures in PBEsol, corrected for its size, and set against HSE06's band edges", "program": "VASP 6.6.1, with our DFT code for the band edges and the permittivity, and pydefect 0.10.1 for the correction"}, "notes": ["Only the nearest neighbours are listed, so longer bonds may be left out.", "The remaining notes are on the crystal's structure and ground state.", "r²SCAN+rVV10 puts Cu's and Ag's filled d levels too high, so such a compound's gap is typically 0.6 to 1.1 eV too narrow, and can close."], "caution": "Some of these results are doubtful; see the notes after them.", "structure": {"cell": {"a": 12.598, "b": 7.504, "c": 17.93, "beta": 127.96}, "sites": [["K", "4e", 0.0846, 0.1175, 0.2399], ["K", "4e", 0.2813, 0.6331, 0.6133], ["Ag", "4e", 0.0266, 0.0097, 0.4269], ["As", "4e", 0.2816, 0.0919, 0.6575], ["As", "4e", 0.3341, 0.558, 0.3699], ["As", "4e", 0.3863, 0.169, 0.5066], ["Se", "4e", 0.0889, 0.2234, 0.056], ["Se", "4e", 0.1527, 0.6924, 0.229], ["Se", "4e", 0.2158, 0.0943, 0.9196], ["Se", "4e", 0.2522, 0.5844, 0.959], ["Se", "4e", 0.3839, 0.2098, 0.8142], ["Se", "4e", 0.4582, 0.2426, 0.6644]], "relaxed_in": "r²SCAN+rVV10", "starting_structure": "a measured one from the Crystallography Open Database"}, "values": {"host_band_gap_eV": 2.14, "stable_charges": [1, 0, -1], "transition_levels": [{"charges": "+1/0", "above_valence_band_eV": 0.34, "below_conduction_band_eV": 1.8}, {"charges": "0/-1", "above_valence_band_eV": 0.7, "below_conduction_band_eV": 1.44}], "formation_energy_with_fermi_level_at_valence_band_top_eV": {"+1": 0.6, "0": 0.93, "-1": 1.63}, "formation_energy_with_fermi_level_in_mid_gap_eV": 0.57, "growth_for_these_energies": {"favours_the_defect": "most", "chemical_potentials_from_elements_at_0_K_eV": {"Sn": -0.93, "As": 0.0}, "in_equilibrium_with": ["elemental As", "solid KAgSnSe₃ from the Materials Project", "solid K₂SnAs₂Se₆ from OQMD"]}, "unpaired_electrons": {"+1": 0, "0": 1, "-1": 0}, "capture_of_a_carrier": {"charge_before": 0, "captures": "electron", "zero_phonon_line_eV": 1.43, "relaxation_energy_eV": 0.27, "mean_phonon_energy_meV": 18, "huang_rhys_factor": 15.1, "classical_barrier_to_nonradiative_capture_eV": 1.28, "emission_peak_if_radiative_eV": 1.17, "emission_width_at_300_K_eV": 0.28}}, "ground_state": {"method": "r²SCAN+rVV10", "program": "our DFT code", "energy_above_hull_meV_per_atom": 0, "magnetic_order": "none"}, "notes_on_the_results": {"notes": ["Charges from +1 to −1 were calculated, in a supercell of 96 atoms whose images lie 14.7 Å apart. There, at one mean-value k-point, away from Γ, VASP relaxed eleven defect structures with PBEsol, and then, with r²SCAN+rVV10, the best at each charge that the defect held. A relaxation stops, often at its first step in the second functional, once it is predicted to gain under 4 meV more in the first or 8 meV in the second, and that gain is counted. One that runs out of steps may have up to 50 meV left. The size correction (after Kumagai and Oba) uses a static permittivity of 8.9 to 11.8 by axis. Of three sites it is on the one that is lowest at a charge of −1, by 0.02 and 0.11 eV in PBEsol. Its other charges were started only there, and on another site its levels may differ.", "Aligned by the mean electrostatic potential, HSE06's valence-band top lies 0.30 eV below r²SCAN+rVV10's, and its conduction-band bottom 0.27 eV above r²SCAN+rVV10's, whose gap is 1.57 eV with the supercell's settings. Unless it is said below, a deep level stays put while those edges move, so its depth changes by that edge's shift.", "At a charge of −1, it has 3 Se at 2.60 to 2.77 Å, where As had 3 Se at 2.33 to 2.47 Å, and lies 0.4 Å off the site. At a charge of 0, with one unpaired electron and 41% of the atoms' spin on one Sn and one Se, it has 3 Se at 2.55 to 2.67 Å, where As had 3 Se at 2.33 to 2.47 Å. At a charge of +1, it has 3 Se at 2.52 to 2.60 Å, where As had 3 Se at 2.33 to 2.47 Å, and lies 0.3 Å off the site.", "At a charge of 0 the defect can capture an electron from the conduction-band bottom, which frees 1.43 eV. The atoms then move, by 5.6 amu^½ Å in mass-weighted distance, and give 0.27 eV to phonons, so the emission peaks at 1.17 eV. Of that relaxation, 0.07 eV is the correction for the cell's size, mostly for the ions' polarisation beyond it. The motion and its forces are only those within the cell. By the forces that set off that motion, the phonons' mean energy is 18 meV, and so the Huang–Rhys factor is 15. That makes the band 0.16 eV wide at half its height in the cold, and 0.28 eV at 300 K. The two states' parabolas cross 1.3 eV up, which is the classical barrier to capture without light. Any error in HSE06's gap passes into these energies. Stiff modes rule the phonons' mean energy, so the Huang–Rhys factor is a lower bound. In our tests in GaN, this method's emission peaks were 0.15 to 0.9 eV too low.", "With the Fermi level less than 0.50 eV below the conduction-band bottom its energy is below zero, so it would form until it had pushed the Fermi level back."], "on_the_method": {"known_error": "Twenty donors' levels were 0.15 eV from measured ones on average, but the seven deeper than 0.1 eV were 0.4 off and the worst 1.4; formation energies were 0.5 eV off for Schottky and Frenkel pairs, nearly all in halides, and a like calculation of neutral oxygen vacancies was 0.8 eV off."}}, "run_times": {"this_property": ["Our DFT code, r²SCAN single point, 2 runs (48 atoms): 25 s (12 k-points) and 40 s (32 k-points) on 16 vCPUs (Intel Xeon).", "Our DFT code, r²SCAN single point with band energies, 4 runs (48 atoms): from 31 s (18 k-points, bands at 4 k-points) to 2.2 min (12 k-points, bands at 55 k-points) on 16 vCPUs, summing to 5.6 min.", "Our DFT code, HSE06 single point with band energies (48 atoms, 4 k-points, bands at 3 k-points): 1.8 h on 32 vCPUs (Intel Xeon).", "Our DFT code, r²SCAN DFPT Γ-point phonons, permittivity and Born charges with their ground state (48 atoms, 12 k-points, further k-points of its own for the field's response): 22 min on 16 vCPUs (Intel Xeon).", "pydefect, finite-size charge corrections, 19 runs: 2 to 6 s each on 4 vCPUs (AMD EPYC), summing to 59 s.", "Its runs, timed or not, include those on the perfect crystal, and any on an element, but not those behind its hull of competing phases."]}}